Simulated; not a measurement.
{"formula": "RuSe2", "space_group": "Pa-3", "property": "point defect", "of": {"defect": "S on Se's site"}, "method": {"name": "r²SCAN supercell at one k-point, searched from several starting structures in PBEsol, corrected for its size, and set against HSE06's band edges", "program": "VASP 6.6.1, with our DFT code for the band edges and the permittivity, and pydefect 0.10.1 for the correction"}, "notes": ["An electron that might trap itself beside it wasn't sought. Only the nearest neighbours are listed, so longer bonds may be left out."], "structure": {"cell": {"a": 5.971}, "sites": [["Ru", "4a", 0, 0, 0], ["Se", "8c", 0.3803, 0.3803, 0.3803]], "relaxed_in": "r²SCAN", "starting_structure": "a measured one from the Crystallography Open Database"}, "values": {"host_band_gap_eV": 1.26, "stable_charges": [0], "transition_levels": [], "formation_energy_with_fermi_level_at_valence_band_top_eV": {"0": 0.21}, "formation_energy_with_fermi_level_in_mid_gap_eV": 0.21, "growth_for_these_energies": {"favours_the_defect": "most", "chemical_potentials_from_elements_at_0_K_eV": {"S": -0.27, "Se": 0.0}, "in_equilibrium_with": ["solid RuS₂ from the Materials Project"]}}, "ground_state": {"method": "r²SCAN", "program": "our DFT code", "energy_above_hull_meV_per_atom": 0, "magnetic_order": "none"}, "notes_on_the_results": {"notes": ["Charges from +2 to −2 were calculated, in a supercell of 48 atoms whose images lie 10.3 Å apart. There, at one mean-value k-point, away from Γ, VASP relaxed 15 defect structures with PBEsol, and then, with r²SCAN, the best at each charge that the defect held. A relaxation stops, often at its first step in the second functional, once it is predicted to gain under 4 meV more in the first or 8 meV in the second, and that gain is counted. One that runs out of steps may have up to 50 meV left. The size correction (after Kumagai and Oba) uses a static permittivity of 21.", "Aligned by the mean electrostatic potential, HSE06's valence-band top lies 0.56 eV below r²SCAN's, and its conduction-band bottom 0.21 eV above r²SCAN's, whose gap is 0.49 eV with the supercell's settings. Unless it is said below, a deep level stays put while those edges move, so its depth changes by that edge's shift.", "The defect is neutral at every Fermi level, with no level in the gap.", "At a charge of 0, it has 1 Se at 2.41 Å and 3 Ru at 2.44 Å, where Se had 1 Se at 2.48 Å and 3 Ru at 2.49 Å.", "The remaining notes are on the crystal's structure and ground state.", "At its size, the gap in r²SCAN is typically 20 to 40% too narrow, by our tests, and can be under half the real one."], "on_the_method": {"known_error": "This sort of defect wasn't checked systematically, but donors' levels deeper than 0.1 eV were 0.4 eV from measured ones on average, and anion vacancies' 0.6 eV; formation energies were 0.5 eV off for Schottky and Frenkel pairs, nearly all in halides, and a like calculation of neutral oxygen vacancies was 0.8 eV off."}}, "run_times": {"this_property": ["Our DFT code, r²SCAN single point (12 atoms, 54 k-points): 4 s on 4 vCPUs (AMD EPYC).", "Our DFT code, HSE06 single point (12 atoms, 5×5×5 k-mesh): 40 s on 16 vCPUs (Intel Xeon).", "Our DFT code, r²SCAN single point with band energies (12 atoms, 5×5×5 k-mesh, bands at 4 k-points): 4 s on 4 vCPUs (AMD EPYC).", "Our DFT code, r²SCAN DFPT Γ-point phonons, permittivity and Born charges with their ground state (12 atoms, 108 k-points, further k-points of its own for the field's response): 57 s on 16 vCPUs (AMD EPYC).", "pydefect, finite-size charge corrections, 12 runs: 1 s each on 4 vCPUs (AMD EPYC), summing to 12 s.", "Its runs, timed or not, include those on the perfect crystal, and any on an element, but not those behind its hull of competing phases."]}}